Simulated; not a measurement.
{"formula": "Fe3AuAl4", "space_group": "P4/mmm", "property": "magnetic ordering temperature, exchange couplings and magnons", "method": {"name": "r²SCAN linear response, with a classical Monte Carlo", "program": "The DFT code and UppASD 6.0.2"}, "notes": ["The spins are turned slightly, with all the electrons free to relax, and the energy is mapped on E = −Σ J e·e over pairs of unit vectors, so a positive J favours parallel spins.", "The model leaves out anisotropy, which can hold a collinear order against a small gain.", "The Curie–Weiss temperature is much rougher than an ordering temperature, and can have the wrong sign where couplings compete.", "A coupling's neighbours are the number of such pairs that an atom of its first site has, on average.", "An element's sites are numbered as they come in the structure.", "The values leave out spin–orbit coupling.", "The remaining notes are on the crystal's structure and ground state.", "r²SCAN puts the magnetic metals Cr, Fe and Co too low in energy beside many of their compounds, so one that has been made can seem unstable, most of all where that element is among its competing phases.", "r²SCAN can give a metal moments that are too large, or that the real one lacks, and can choose the wrong order."], "caution": "Some of these results are doubtful; see the notes after them.", "values": {"curie_temperature_K": null, "mean_field_temperature_K": 1010, "curie_weiss_temperature_K": -261, "model_keeps_the_order": false, "magnon_bandwidth_meV": null, "mean_spins_with_what_they_induce_μB": {"Fe1": 1.0, "Fe2": 2.24, "Fe3": 1.38}, "chief_couplings": [{"pair": "Fe1–Fe3", "distance_Å": 2.9, "neighbours": 4, "spins": "opposed", "J_meV": -41.8}, {"pair": "Fe1–Fe2", "distance_Å": 3.11, "neighbours": 2, "spins": "parallel", "J_meV": -16.9}, {"pair": "Fe1–Fe2", "distance_Å": 5.15, "neighbours": 8, "spins": "parallel", "J_meV": 6.1}, {"pair": "Fe1–Fe1", "distance_Å": 4.11, "neighbours": 4, "spins": "parallel", "J_meV": -5.6}, {"pair": "Fe2–Fe2", "distance_Å": 4.11, "neighbours": 4, "spins": "parallel", "J_meV": 10.9}, {"pair": "Fe2–Fe2", "distance_Å": 5.81, "neighbours": 4, "spins": "parallel", "J_meV": 24.7}, {"pair": "Fe3–Fe3", "distance_Å": 4.11, "neighbours": 4, "spins": "parallel", "J_meV": -3.2}, {"pair": "Fe3–Fe3", "distance_Å": 6.22, "neighbours": 2, "spins": "parallel", "J_meV": 17.2}, {"pair": "Fe2–Fe3", "distance_Å": 4.26, "neighbours": 8, "spins": "opposed", "J_meV": -16.2}]}, "structure": {"cell": {"a": 4.108, "c": 6.222}, "sites": [["Fe", "1a", 0, 0, 0], ["Fe", "1b", 0, 0, 0.5], ["Fe", "1c", 0.5, 0.5, 0], ["Au", "1d", 0.5, 0.5, 0.5], ["Al", "4i", 0, 0.5, 0.2206]], "relaxed_in": "r²SCAN", "starting_structure": "a calculated one from the Alexandria database"}, "ground_state": {"method": "r²SCAN", "program": "dft", "energy_above_hull_meV_per_atom": 85, "magnetic_order": "ferrimagnetic"}, "notes_on_the_results": {"notes": ["In this calculation it is a metal.", "All of one atom's couplings add up to: Fe1 +187, Fe2 +251, Fe3 +323 meV. In such a sum each counts as positive where it favours this order. The model fades them out between 12 and 24 Å, and each sum is of the faded ones, though the chief couplings are given whole. In the model, parallel spins lie 203 meV per spin above this order, with the structure held.", "Cooled in UppASD, the model ends in a spiral or canted state, 0.60 meV per spin below this order. That gain is 0.5% of the cooled state's energy. In that state the Fe1–Fe3 pairs at 2.90 Å that are opposed in this order have a mean cosine of −0.90, and the Fe1–Fe2 pairs at 6.59 Å that are parallel in this order have a mean cosine of +0.60.", "In a classical Monte Carlo (UppASD) the cooled state orders at 804 K, against 1010 K in mean field. Since that state isn't the collinear order that was calculated, only the mean-field figure, which is nearly the same for both, is given as a value. Pairs with the small moments of Fe1 carry 55% of the couplings. Such moments change their size as they turn, which the model leaves out, so the temperatures are rough. In a ferrimagnet the Curie–Weiss temperature describes only the susceptibility far above the transition, and says little about the transition itself.", "The response is on a k-mesh of 864 points, with a smearing of 0.1 eV.", "A metal's distant couplings converge slowly. In our test on 142 metals of up to 16 atoms, by the force theorem, a k-mesh 1.5 times as fine, with the couplings faded out by 36 Å, changed the mean-field temperature by a median 1%. It changed those stiffnesses and magnon speeds that we would give as values by a median 3%, and one in ten by over 14%, and it reversed the order's stability against small turns in 9 of the metals.", "The remaining notes are on the crystal's structure and ground state.", "Against the structure on which the magnetic orders were first compared, the lowest one's relaxation strains the crystal by up to 1.8%."]}, "run_times": {"this_property": ["r²SCAN single point (8 atoms, 150 k-points, spin-polarised, light settings): 8 s on 4 vCPUs (AMD EPYC).", "r²SCAN single point with exchange couplings (8 atoms, 864 k-points, spin-polarised): 8.6 min on 4 vCPUs (Intel Xeon).", "UppASD, classical Heisenberg Monte Carlo temperature scan with the model's ground state (3 spins and 2,443 couplings per cell, supercells of some thousands of spins): 8.9 min on 4 vCPUs (AMD EPYC).", "Together these used 71 vCPU-minutes."]}}